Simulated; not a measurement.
{"formula": "LaMn2Si", "space_group": "R3m", "property": "magnetocrystalline anisotropy and orbital moments", "method": {"name": "r²SCAN with spin–orbit coupling, in the projected form, by second variation, summed by tetrahedra", "program": "dft", "known_error": "On 20 ferromagnetic metals in our tests, given their measured structures and orders, it had the measured easy direction for 16 and the anisotropy constant within a factor of two for 10, but another order can reverse its sign. r²SCAN has no unique form for spins that can tilt. On 60 random magnets with small cells, in the DFT code but with smearing, older PAW data and coarser k-meshes, the spin–orbit part in its multicollinear form, which we trust less, differed from the projected form's by a median of 21%, and had the other sign for 6. In the projected form, second variation came within 10% of self-consistent runs for 56 of the 58 of those that had both."}, "notes": ["In the calculated order, spins are opposed in all of the Mn1–Mn2 pairs at 2.46 Å. An element's sites are numbered as they come in the structure. The real crystal's pattern can be another.", "The anisotropy is for 0 K, and includes the dipolar energy. We haven't tested the orbital moments against measurements.", "The remaining notes are on the crystal's structure and ground state.", "r²SCAN can give a metal moments that are too large, or that the real one lacks, and can choose the wrong order.", "r²SCAN's large moments on Mn made several metals' volumes over 5% too large in our tests."], "structure": {"cell": {"a": 4.187, "c": 16.424}, "sites": [["La", "3a", 0, 0, 0], ["Mn", "3a", 0, 0, 0.1975], ["Mn", "3a", 0, 0, 0.5046], ["Si", "3a", 0, 0, 0.7932]], "relaxed_in": "r²SCAN", "starting_structure": "a calculated one from the Alexandria database"}, "values": {"anisotropy_constant_MJ_per_m3": 1.17, "anisotropy_energy_meV_per_magnetic_atom": 0.3, "easy_axis": "c", "direction_is_clear_of_the_k_point_error": true, "orbital_moments_μB": {"spins along c": {"La": -0.008, "Mn2": 0.015}, "spins along a": {"La": -0.002, "Mn2": 0.012}}}, "ground_state": {"method": "r²SCAN", "program": "dft", "energy_above_hull_meV_per_atom": 63, "magnetic_order": "antiferromagnetic"}, "notes_on_the_results": {"notes": ["Spin–orbit coupling is added to the collinear state by second variation. In r²SCAN the spin moments within atomic spheres are La ±0.04, Mn1 ±3.47, Mn2 ±3.33 μB.", "The easy axis is c. Spins at right angles to it, along a, cost 0.303 meV per magnetic atom more, so K = 1.17 MJ/m³, to within about 0.01 from the k-points and how they are summed.", "In meV per magnetic atom, the energy along a less that along c is made of +0.239 from spin–orbit coupling in second variation with smearing, −0.005 from removing the smearing and +0.068 from the dipolar fields between the atoms (without a sample's shape). Half the change in each element's spin–orbit energy is La +0.077, Mn +0.157, Si +0.003. That splits what two elements cause together equally between them, and would add up to the first part if second order were exact.", "Orbital moments are means over a site's atoms, projected on orthogonalised (Löwdin) atomic orbitals, in second variation, and positive where parallel to the atom's spin.", "The dipolar part is summed over the spin density of the run without spin–orbit coupling. It leaves out each atom's field on itself, taking an atom to be all the points that lie nearest to it. With touching spheres as the atoms, it would be +0.079 meV per magnetic atom, in place of +0.068.", "In its projected form, r²SCAN sees the spin density only along the direction that is being tested, so a tilt of the spins away from that direction has no exchange field.", "The finest k-mesh has 3,136 points. The directions' energies are summed on it by tetrahedra, which have no smearing but converge more slowly with the k-mesh. The density, the spin and orbital moments and the elements' shares have a Gaussian smearing of 0.1 eV. The PAW data and the cutoff, of 528 eV, are the defaults of the DFT code."]}, "run_times": {"this_property": ["r²SCAN single point (8 atoms, 392 k-points, spin-polarised): 45 s on 4 vCPUs (Intel Xeon).", "NumPy and SciPy, dipolar sum over the spin density: 5 s on 4 vCPUs (Intel Xeon).", "r²SCAN single point with force-theorem magnetic anisotropy, continued from the converged state, 2 runs (8 atoms, 392 k-points, spin-polarised): 2.4 min and 9.2 min (3,136-point k-mesh for the non-self-consistent bands) on 4 vCPUs (Intel Xeon).", "Together these used 50 vCPU-minutes."]}}